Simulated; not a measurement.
{"formula": "HfNi2B4", "space_group": "Immm", "property": "relaxed structure and formation energy", "method": {"name": "r²SCAN", "program": "dft", "known_error": "On magnetic metals in our tests, it missed measured formation enthalpies by 0.08 eV per atom and volumes by 2% on average. Its competing phases and elements may have used any of our builds. Put on one zero, their energies agreed within 0.13 meV per atom in nine of ten, but about one magnetic run in fifty ended in another state."}, "notes": ["A learned potential took the relaxation's first steps, and DFT finished it. No distortion of lower symmetry was looked for, except any that an order of spins or orbitals brings, so the crystal may be unstable against one.", "The values with spin–orbit coupling rest on a further run, with no atom moved and the spins started along c. All the others leave it out.", "The hull is built from a list of measured and predicted phases of these elements, in the same method. Most of those were relaxed by a learned potential and then loosely by DFT, which in a few left the potential's cell as it was.", "In our tests the cohesive energies of 22 transition metals missed by 0.4 eV per atom on average, and a compound carries its elements' errors in proportion.", "The states at the Fermi level are averaged over about 0.1 eV.", "A label such as B1 counts that element's sites, in the structure's order.", "The formation energy is relative to hcp Hf, ferromagnetic fcc Ni and α-rhombohedral B.", "Our list of phases has no other structure of this formula, so none was compared."], "caution": "Some of these results are doubtful; see the notes after them.", "values": {"formation_energy_eV_per_atom": -0.494, "energy_above_hull_meV_per_atom": 106, "cohesive_energy_eV_per_atom": 6.27, "band_gap_eV": 0.0, "states_at_fermi_level_per_eV_per_atom": 0.4, "unenhanced_sommerfeld_coefficient_mJ_per_K2_per_mol_of_atoms": 0.95, "density_g_per_cm3": 9.03, "volume_Å3_per_atom": 8.91, "magnetic_order": "ferromagnetic", "kind_of_order_is_decided_in_this_method": false, "net_moment_μB_per_formula_unit": 0.36, "formation_energy_with_spin_orbit_eV_per_atom": -0.494, "band_gap_with_spin_orbit_eV": 0.0, "states_at_fermi_level_with_spin_orbit_per_eV_per_atom": 0.4, "dimensions_of_bonding": 3, "is_polar": false, "nearest_neighbours_Å": {"B–B": 1.78, "Ni–B": 2.03, "Hf–B": 2.42}, "neighbours": {"Hf": "12 B (8 at 2.42 and 4 at 2.46 Å), 4 Ni at 2.83 Å and 4 Hf (2 at 3.06 and 2 at 3.26 Å)", "Ni": "7 B (1 at 2.03, 2 at 2.18 and 4 at 2.30 Å), 4 Ni at 2.69 Å and 2 Hf at 2.83 Å", "B1": "3 B (2 at 1.78 and 1 at 1.88 Å), 2 Ni at 2.18 Å and 4 Hf at 2.42 Å", "B2": "2 B at 1.78 Å (119° apart), 5 Ni (1 at 2.03 and 4 at 2.30 Å) and 2 Hf at 2.46 Å"}, "lowest_mixture_of_other_formulas": [{"formula": "Ni4B3", "space_group": "Pnma", "share_of_atoms": 0.5, "formation_energy_eV_per_atom": -0.283, "structure_is_from": "the Materials Project"}, {"formula": "HfB2", "space_group": "P6/mmm", "share_of_atoms": 0.429, "formation_energy_eV_per_atom": -1.07, "structure_is_from": "the Materials Project"}, {"formula": "B", "share_of_atoms": 0.071}], "energy_above_that_mixture_meV_per_atom": 106}, "structure": {"cell": {"a": 3.055, "b": 3.262, "c": 12.513}, "sites": [["Hf", "2a", 0, 0, 0], ["Ni", "4j", 0.5, 0, 0.1905], ["B", "4i", 0, 0, 0.425], ["B", "4j", 0.5, 0, 0.3528]], "relaxed_in": "r²SCAN", "before_relaxation": {"source": "a calculated one from the Alexandria database", "space_group": "Immm", "cell": {"a": 3.066, "b": 3.284, "c": 12.592}, "sites": [["Hf", "2a", 0, 0, 0], ["Ni", "4j", 0.5, 0, 0.1907], ["B", "4i", 0, 0, 0.4249], ["B", "4j", 0.5, 0, 0.3538]]}}, "notes_on_the_results": {"notes": ["The magnetic order is undecided, since the lowest states are too close to rank with confidence. DFT often gives a metal weak moments that the real one lacks, so this one's may not be real."]}, "run_times": {"relaxation_and_ground_state": ["The learned potential PET-OMat, first guess at the structure, which DFT may not use (7 atoms): 12 s on 4 vCPUs (AMD EPYC).", "r²SCAN single point, 8 runs: from 9 s (7 atoms, 144 k-points, spin-polarised) to 34 s (14 atoms, 256 k-points, spin-polarised, light settings) on 4 vCPUs (Intel Xeon), summing to 2.6 min.", "r²SCAN single point, 7 runs (spin-polarised): from 13 s to 35 s (both of those: 14 atoms, 288 k-points, light settings) on 16 vCPUs, summing to 2.9 min.", "r²SCAN relaxation (7 atoms, 576 k-points, spin-polarised, 6 steps): 14 s on 16 vCPUs (Intel Xeon).", "r²SCAN single point with band energies (7 atoms, 1,600 k-points, bands at 512 k-points, spin-polarised): 20 s on 16 vCPUs (Intel Xeon).", "r²SCAN single point with density of states (7 atoms, 405 k-points, 3,240-point k-mesh for the density of states, spin-polarised): 14 s on 16 vCPUs (Intel Xeon).", "r²SCAN+SOC single point with density of states (7 atoms, 405 k-points, 3,240-point k-mesh for the density of states): 43 s on 16 vCPUs (Intel Xeon).", "Together these used 82 vCPU-minutes."]}}